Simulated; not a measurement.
{"formula": "NaLi2CrF6", "space_group": "R3", "property": "band gap", "method": {"name": "HSE06, without phonons or spin–orbit coupling", "program": "dft", "known_error": "In our tests on 44 magnetic insulators of 3d metals, HSE06 missed the measured gap, mostly an edge of absorption, by 0.7 eV on average, and was usually too wide."}, "notes": ["Excitations within a partly filled d shell can absorb light far below this gap.", "Coordinates of k are in the reciprocal axes of the conventional cell.", "The remaining notes are on the crystal's structure and ground state.", "r²SCAN+U can choose the wrong magnetic order, or give one to a crystal that really has none."], "caution": "The crystal's structure or ground state is in some doubt; see the notes after the results.", "structure": {"cell": {"a": 5.131, "c": 14.176}, "sites": [["Na", "3a", 0, 0, 0], ["Li", "3a", 0, 0, 0.2052], ["Li", "3a", 0, 0, 0.7184], ["Cr", "3a", 0, 0, 0.5115], ["F", "9b", 0.0149, 0.3449, 0.107], ["F", "9b", 0.058, 0.6972, 0.2615]], "relaxed_in": "r²SCAN+U (U = 1 eV on Cr)", "starting_structure": "a calculated one from the Alexandria database"}, "values": {"band_gap_eV": 6.02, "gap_type": "direct", "valence_top_at": "zone-boundary point k = (0, 0.5, 1)", "conduction_bottom_at": "zone-boundary point k = (0, 0.5, 1)", "least_direct_gap_eV": 6.02, "sizes_of_the_largest_moments_within_atomic_spheres_μB": {"Cr": 2.43}}, "ground_state": {"method": "r²SCAN+U", "program": "dft", "energy_above_hull_meV_per_atom": 23, "band_gap_eV": 4.25, "magnetic_order": "ferromagnetic", "kind_of_order_is_decided_in_this_method": false}, "notes_on_the_results": {"notes": ["Both edges belong to the majority spin.", "The conduction bands are as low at a point near k = (0.15, 0.34, 0.94), to within 0.01 eV.", "The remaining notes are on the crystal's structure and ground state.", "The magnetic order is undecided, since the lowest states are too close to rank with confidence."]}, "run_times": {"this_property": ["HSE06 single point with band energies (10 atoms, 4×4×4 k-mesh, bands at 2 k-points, spin-polarised): 61 s on 16 vCPUs (Intel Xeon)."]}}